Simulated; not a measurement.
{"formula": "BP", "space_group": "P6_3mc", "property": "core-level binding energy in X-ray photoemission", "of": {"line": "B 1s"}, "method": {"name": "HSE06 without the valence electrons' spin–orbit coupling, with a core electron taken out of one atom in a supercell of 72 atoms, and the valence electrons relaxed (ΔSCF)", "program": "dft", "known_error": "In our tests without moments, this calculation in HSE06 missed 25 measured lines of B to Ti by 0.45 eV on average, mostly on the low side."}, "notes": ["The hole leaves the supercell charged. The DFT code adds 0.25 eV for its periodic images, with the electrons' permittivity of 8.5 to 9.0 that it gives in r²SCAN.", "Counted from the valence band's top, an energy tells as much of that top as of the atom's charge, and a spectrum that is counted from the Fermi level would lie higher.", "The energies are the calculation's own, with no measured line to set their scale. In the supercell, the DFT code's search for a lower state of the electrons was off. Satellites, vibrations and surfaces are left out.", "The remaining notes are on the crystal's structure and ground state.", "A real form can lie above another if it is made at high pressure or temperature. DFT can also misrank two forms, as r²SCAN puts rutile above anatase, and hcp Co above bcc.", "The gap in r²SCAN is typically 20 to 30% too narrow, by our tests."], "values": {"binding_energy_from_the_valence_band_top_eV": 187.8, "counted_from": "the valence band's top"}, "structure": {"cell": {"a": 3.191, "c": 5.295}, "sites": [["B", "2b", "1/3", "2/3", 0], ["P", "2b", "1/3", "2/3", 0.3742]], "relaxed_in": "r²SCAN", "starting_structure": "a calculated one from the Materials Project"}, "ground_state": {"method": "r²SCAN", "program": "dft", "energy_above_hull_meV_per_atom": 14, "magnetic_order": "none"}, "notes_on_the_results": {"notes": ["The same calculation in plain r²SCAN gives 188.44 eV. Part of that difference is the core's own, and alike in all of the element's crystals.", "The remaining notes are on the crystal's structure and ground state.", "The crystal lies 14 meV per atom above another structure of this formula, a measured one (COD 9008835) in space group F-43m."]}, "run_times": {"this_property": ["HSE06 single point (4 atoms, 324 k-points): 5 s on 16 vCPUs (AMD EPYC).", "r²SCAN DFPT permittivity and Born charges with their ground state (4 atoms, 847 k-points, 1,152-point k-mesh for the field's response in a reduced basis): 23 s on 4 vCPUs (AMD EPYC).", "pydefect, image-charge correction: 2 s on 4 vCPUs (AMD EPYC).", "HSE06 ΔSCF core-level binding energy from a ground state and a spin-polarised core-hole run (72 atoms, 18 k-points): 5.5 min on 32 vCPUs (AMD EPYC).", "r²SCAN single point (4 atoms, 324 k-points): 1 s on 4 vCPUs (AMD EPYC).", "r²SCAN ΔSCF core-level binding energy from a ground state and a spin-polarised core-hole run (72 atoms, 18 k-points): 39 s on 16 vCPUs (AMD EPYC).", "Together these used 3.2 vCPU-hours."]}}